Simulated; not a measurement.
{"formula": "BiAlIrO6", "space_group": "P-31c", "property": "relaxed structure and formation energy", "method": {"name": "r²SCAN", "program": "dft", "known_error": "On oxides and halides in our tests, it missed measured formation enthalpies by 0.07 eV per atom and volumes by 1% on average. Its competing phases and elements may have used one too. Put on one zero, their energies agreed within 0.13 meV per atom in nine of ten, but about one magnetic run in fifty ended in another state."}, "notes": ["A learned potential took the relaxation's first steps, and DFT finished it. No distortion of lower symmetry was looked for, except any that an order of spins or orbitals brings, so the crystal may be unstable against one.", "The values with spin–orbit coupling rest on a further run, with no atom moved and the spins started along c. All the others leave it out. In our tests on four compounds of Pb, formation energies lay 0.12 eV per atom below measured enthalpies on average without the coupling, and 0.03 below with it.", "The hull is built from a list of measured and predicted phases of these elements, in the same method. Most of those were relaxed by a learned potential and then loosely by DFT, which in a few left the potential's cell as it was.", "In our tests the cohesive energies of 22 transition metals missed by 0.4 eV per atom on average, and a compound carries its elements' errors in proportion.", "Without spin–orbit coupling, which lowers free atoms of Tl, Pb, Bi and Po, the cohesive energy is too high.", "Our list of phases has no other structure of this formula, so none was compared.", "Its gap is called direct or indirect in the zone of the magnetic cell, which is twice as large as the crystal's primitive cell and folds its bands.", "The magnetic orders were compared without spin–orbit coupling, which is strong on Ir, and can change which is lowest.", "r²SCAN can choose the wrong magnetic order, or give one to a crystal that really has none."], "caution": "Some of these results are doubtful; see the notes after them.", "structure": {"cell": {"a": 5.059, "c": 9.834}, "sites": [["Bi", "2b", 0, 0, 0], ["Al", "2c", "1/3", "2/3", 0.25], ["Ir", "2d", "2/3", "1/3", 0.25], ["O", "12i", 0.0043, 0.3724, 0.1434]], "relaxed_in": "r²SCAN", "before_relaxation": {"source": "a calculated one from the Alexandria database", "space_group": "P-31c", "cell": {"a": 5.12, "c": 9.814}, "sites": [["Bi", "2b", 0, 0, 0], ["Al", "2c", "1/3", "2/3", 0.25], ["Ir", "2d", "2/3", "1/3", 0.25], ["O", "12i", 0.0057, 0.3717, 0.1425]]}}, "values": {"formation_energy_eV_per_atom": -1.598, "energy_above_hull_meV_per_atom": 24, "cohesive_energy_eV_per_atom": 4.94, "band_gap_eV": 0.1, "gap_is_direct": false, "least_direct_gap_eV": 0.16, "density_g_per_cm3": 7.99, "volume_Å3_per_atom": 12.11, "magnetic_order": "antiferromagnetic", "kind_of_order_is_decided_in_this_method": true, "net_moment_μB_per_formula_unit": 0.0, "formation_energy_with_spin_orbit_eV_per_atom": -1.55, "band_gap_with_spin_orbit_eV": 0.0, "dimensions_of_bonding": 3, "is_polar": false, "nearest_neighbours_Å": {"Al–O": 1.9, "Ir–O": 1.93, "Bi–O": 2.34}, "neighbours": {"Bi": "6 O at 2.34 Å [BiO₆ octahedron]", "Al": "6 O at 1.90 Å [AlO₆ octahedron, angles 81 to 94°]", "Ir": "6 O at 1.93 Å [IrO₆ octahedron, angles 80 to 95°]", "O": "1 Al at 1.90 Å, 1 Ir at 1.93 Å (Al–O–Ir 99°) and 1 Bi at 2.34 Å"}, "shortest_distances_of_other_pairs_Å": {"Al–Ir": 2.92, "Bi–Al": 3.82, "Bi–Ir": 3.82}, "lowest_mixture_of_other_formulas": [{"formula": "AlIrO4", "space_group": "I4_1md", "share_of_atoms": 0.476, "formation_energy_eV_per_atom": -1.879, "structure_is_from": "Alexandria"}, {"formula": "Bi3IrO7", "space_group": "P-1", "share_of_atoms": 0.349, "formation_energy_eV_per_atom": -1.172, "structure_is_by_analogy": true}, {"formula": "Bi2Al4O9", "space_group": "Pbam", "share_of_atoms": 0.119, "formation_energy_eV_per_atom": -2.661, "structure_is_from": "the Materials Project"}, {"formula": "O2", "space_group": "C2/m", "share_of_atoms": 0.056, "formation_energy_eV_per_atom": -0.028, "structure_is_from": "the Materials Project"}], "energy_above_that_mixture_meV_per_atom": 24}, "notes_on_the_results": {"notes": ["Through its 6 O, Bi shares corners with 6 Al and 6 Ir. Through its 6 O, Al shares edges with 3 Ir, and corners with 6 Bi. Through its 6 O, Ir shares edges with 3 Al, and corners with 6 Bi.", "The formation energy is relative to rhombohedral Bi, fcc Al, fcc Ir and O₂ molecules.", "With spin–orbit coupling it has no gap, as the valence and conduction bands overlap by at least 0.03 eV.", "Without a U, the gap in r²SCAN of a compound with moments on an open d shell can be several times too narrow."]}, "run_times": {"relaxation_and_ground_state": ["The learned potential PET-MAD, first guess at the structure, which DFT may not use (18 atoms): 12 s on 4 vCPUs (AMD EPYC).", "r²SCAN single point, 3 runs (18 atoms): from 12 s (48 k-points, spin-polarised) to 17 s (108 k-points, spin-polarised, light settings) on 4 vCPUs (AMD EPYC), summing to 44 s.", "r²SCAN single point, 12 runs (spin-polarised): from 8 s (18 atoms, 192 k-points, light settings) to 27 s (36 atoms, 96 k-points, light settings) on 16 vCPUs (AMD EPYC), summing to 3.2 min.", "r²SCAN relaxation, 4 runs (spin-polarised): from 21 s (18 atoms, 256 k-points, 7 steps) to 44 s (18 atoms, 180 k-points, 7 steps) on 16 vCPUs (AMD EPYC), summing to 2.3 min.", "r²SCAN single point with band energies, 4 runs (36 atoms, spin-polarised): from 17 s (36 k-points, bands at 14 k-points) to 62 s (90 k-points, bands at 121 k-points) on 16 vCPUs (AMD EPYC), summing to 2.3 min.", "r²SCAN+SOC single point with band energies (36 atoms, 36 k-points, bands at 14 k-points): 4.7 min on 16 vCPUs (AMD EPYC).", "Together these used 3.4 vCPU-hours."]}}